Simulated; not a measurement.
{"formula": "InPuSn2Br8", "space_group": "P2/m", "property": "relaxed structure and formation energy", "method": {"name": "r²SCAN+rVV10", "program": "dft", "known_error": "On compounds of Pa to Cm in our tests, with or without rVV10, it missed over 50 measured formation enthalpies by 0.07 to 0.08 eV per atom and 147 volumes by 2.2% on average."}, "notes": ["A learned potential took the relaxation's first steps, and DFT finished it. No distortion of lower symmetry was looked for, except any that an order of spins or orbitals brings, so the crystal may be unstable against one.", "The values with spin–orbit coupling rest on a further run, with no atom moved and the spins started along c. All the others leave it out. With Pa to Cm we haven't tested the coupling's effect on the formation energy against measurement, and it can differ much between functionals and between programs.", "The hull is built from a list of measured and predicted phases of these elements, in the same method. Most of those were relaxed by a learned potential and then loosely by DFT, which in a few left the potential's cell as it was.", "In our tests the cohesive energies of Th to Cm missed by up to 1 eV per atom.", "The density takes Pu's mass number as 244.", "A label such as Br1 counts that element's sites, in the structure's order.", "Our list of phases has no other structure of this formula, so none was compared.", "A partly filled 5f shell has several states in r²SCAN, and a calculation can end in one that is up to 0.1 eV per atom above the lowest, with another gap and another ranking of the magnetic orders.", "The moments on plutonium are the spins alone, without the orbital moment, which opposes the spin and is usually as large or larger. The real moments on plutonium, and their order, may be quite different, or they may vanish. With five 5f electrons plutonium's real moment is about 1 μB at most, and with six it is zero, so a larger spin here doesn't mean a larger real moment.", "Plutonium has no stable isotope, so this crystal is radioactive.", "r²SCAN+rVV10 can choose the wrong magnetic order, or give one to a crystal that really has none."], "caution": "Some of these results are doubtful; see the notes after them.", "values": {"formation_energy_eV_per_atom": -1.116, "energy_above_hull_meV_per_atom": 73, "cohesive_energy_eV_per_atom": 3.21, "band_gap_eV": 0.8, "gap_is_direct": false, "least_direct_gap_eV": 0.83, "density_g_per_cm3": 4.79, "volume_Å3_per_atom": 35.71, "magnetic_order": "ferromagnetic", "kind_of_order_is_decided_in_this_method": false, "net_moment_μB_per_formula_unit": 5.0, "formation_energy_with_spin_orbit_eV_per_atom": -1.1, "band_gap_with_spin_orbit_eV": 0.84, "dimensions_of_bonding": 3, "is_polar": false, "nearest_neighbours_Å": {"Pu–Br": 2.87, "Sn–Br": 2.88, "In–Br": 3.17}, "neighbours": {"In": "6 Br (4 at 3.17 and 2 at 3.21 Å) [InBr₆ octahedron, angles 80 to 100°]", "Pu": "6 Br (4 at 2.87 and 2 at 2.88 Å) [PuBr₆ octahedron]", "Sn": "6 Br (2 at 2.88, 2 at 2.97 and 2 at 3.14 Å) [SnBr₆ octahedron, angles 81 to 96°]", "Br1": "2 Sn at 2.88 Å (99° apart) and 1 In at 3.21 Å", "Br2": "1 Pu at 2.88 Å and 2 Sn at 3.14 Å", "Br3": "1 Pu at 2.87 Å, 1 Sn at 2.97 Å and 1 In at 3.17 Å"}, "lowest_mixture_of_other_formulas": [{"formula": "InBr3", "space_group": "C2/m", "share_of_atoms": 0.333, "formation_energy_eV_per_atom": -1.007, "structure_is_from": "the Materials Project"}, {"formula": "PuBr3", "space_group": "C2/m", "share_of_atoms": 0.333, "formation_energy_eV_per_atom": -1.936, "structure_is_from": "the Materials Project"}, {"formula": "SnBr2", "space_group": "Pnma", "share_of_atoms": 0.25, "formation_energy_eV_per_atom": -0.832, "structure_is_from": "the Materials Project"}, {"formula": "Sn", "share_of_atoms": 0.083}], "energy_above_that_mixture_meV_per_atom": 73}, "structure": {"cell": {"a": 6.81, "b": 8.877, "c": 7.09, "beta": 90.82}, "sites": [["In", "1a", 0, 0, 0], ["Pu", "1b", 0, 0.5, 0], ["Sn", "2l", 0.5, 0.2462, 0.5], ["Br", "2m", 0.2617, 0, 0.6278], ["Br", "2n", 0.2301, 0.5, 0.6627], ["Br", "4o", 0.2607, 0.2728, 0.1479]], "relaxed_in": "r²SCAN+rVV10", "before_relaxation": {"source": "a calculated one from the Alexandria database", "space_group": "P2/m", "cell": {"a": 6.946, "b": 9.094, "c": 7.214, "beta": 91.04}, "sites": [["In", "1a", 0, 0, 0], ["Pu", "1b", 0, 0.5, 0], ["Sn", "2l", 0.5, 0.2465, 0.5], ["Br", "2m", 0.2769, 0, 0.6397], ["Br", "2n", 0.2474, 0.5, 0.6785], ["Br", "4o", 0.2433, 0.2749, 0.1597]]}}, "notes_on_the_results": {"notes": ["The lowest orders that were compared lie within 1 meV per magnetic atom of each other, so in this method the crystal would order only below about 10 K, if at all, unless other pairs of spins couple more strongly.", "Through its 6 Br, In shares edges with 2 Pu, and corners with 8 Sn. Through its 6 Br, Pu shares edges with 2 In, and corners with 8 Sn. Through its 6 Br, Sn shares edges with 2 Sn, and corners with 4 In and 4 Pu.", "The formation energy is relative to fcc In, distorted δ-Pu (not its usual form, antiferromagnetic in r²SCAN+rVV10, unlike the real metal), grey Sn and solid Br₂.", "The magnetic order is undecided, since the lowest states are too close to rank with confidence.", "The band gap is indirect, from the zone-boundary point k = (0, 0.5, 0) to the zone-boundary point k = (0.5, 0.5, −0.5). Both edges of the gap belong to the majority spin. The least direct gap within one spin lies at the zone-boundary point k = (0, 0.5, 0). r²SCAN puts the filled 5f levels of plutonium too high and the empty ones too low, so the real gap may be much wider than r²SCAN's, as it was by 1.5 to 2 eV in our tests of three dioxides. Here k is in the reciprocal axes of the conventional cell."]}, "run_times": {"relaxation_and_ground_state": ["The learned potential PET-OMat, first guess at the structure, which DFT may not use (12 atoms): 18 s on 4 vCPUs (Intel Xeon).", "r²SCAN+rVV10 single point, 2 runs (12 atoms, spin-polarised): 1.7 min (32 k-points, light settings) and 1.8 min (24 k-points) on 4 vCPUs (Intel Xeon).", "r²SCAN+rVV10 single point, 11 runs (spin-polarised): from 32 s (12 atoms, 36 k-points, light settings) to 2.3 min (12 atoms, 128 k-points) on 16 vCPUs (Intel Xeon), summing to 13 min.", "r²SCAN+rVV10 relaxation, 4 runs (spin-polarised): from 1.9 min (24 atoms, 60 k-points, 2 steps) to 5.5 min (12 atoms, 48 k-points, 12 steps) on 16 vCPUs, summing to 13 min.", "r²SCAN+rVV10 single point with band energies, 3 runs (12 atoms, spin-polarised): from 83 s (36 k-points, bands at 19 k-points) to 2.8 min (120 k-points, bands at 88 k-points) on 16 vCPUs (Intel Xeon), summing to 6.6 min.", "r²SCAN+rVV10+SOC single point with band energies (12 atoms, 36 k-points, bands at 19 k-points): 4.5 min on 16 vCPUs (Intel Xeon).", "Together these used 10 vCPU-hours."]}}